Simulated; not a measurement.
{"formula": "AcCoPH", "space_group": "P4/nmm", "property": "relaxed structure and formation energy", "method": {"name": "r²SCAN", "program": "dft", "known_error": "On magnetic metals in our tests, it missed measured formation enthalpies by 0.08 eV per atom and volumes by 2% on average."}, "notes": ["A learned potential took the relaxation's first steps, and DFT finished it. No distortion of lower symmetry was looked for, except any that an order of spins or orbitals brings, so the crystal may be unstable against one.", "The values with spin–orbit coupling rest on a further run, with no atom moved and the spins started along c. All the others leave it out.", "The hull is built from a list of measured and predicted phases of these elements, in the same method. Most of those were relaxed by a learned potential and then loosely by DFT, which in a few left the potential's cell as it was.", "In our tests the cohesive energies of 22 transition metals missed by 0.4 eV per atom on average, and a compound carries its elements' errors in proportion.", "The states at the Fermi level are averaged over about 0.1 eV.", "The formation energy leaves out zero-point energy, which matters with so much hydrogen.", "Our list of phases has no other structure of this formula, so none was compared.", "Actinium has no stable isotope, so this crystal is radioactive.", "r²SCAN can give a metal moments that are too large, or that the real one lacks, and can choose the wrong order.", "r²SCAN puts the magnetic metals Cr, Fe and Co too low in energy beside many of their compounds, so this crystal's energy above the hull may be too high."], "caution": "Some of these results are doubtful; see the notes after them.", "structure": {"origin_choice": 2, "cell": {"a": 3.948, "c": 8.52}, "sites": [["Ac", "2c", 0.25, 0.25, 0.3091], ["Co", "2a", 0.75, 0.25, 0], ["P", "2c", 0.25, 0.25, 0.8723], ["H", "2b", 0.75, 0.25, 0.5]], "relaxed_in": "r²SCAN", "before_relaxation": {"source": "a calculated one from the Alexandria database", "space_group": "P4/nmm", "origin_choice": 2, "cell": {"a": 3.918, "c": 8.627}, "sites": [["Ac", "2c", 0.25, 0.25, 0.3106], ["Co", "2a", 0.75, 0.25, 0], ["P", "2c", 0.25, 0.25, 0.8684], ["H", "2b", 0.75, 0.25, 0.5]]}}, "values": {"formation_energy_eV_per_atom": -0.909, "energy_above_hull_meV_per_atom": 41, "cohesive_energy_eV_per_atom": 4.4, "band_gap_eV": 0.0, "states_at_fermi_level_per_eV_per_atom": 0.44, "unenhanced_sommerfeld_coefficient_mJ_per_K2_per_mol_of_atoms": 1.03, "density_g_per_cm3": 7.95, "volume_Å3_per_atom": 16.6, "magnetic_order": "ferromagnetic", "kind_of_order_is_decided_in_this_method": false, "net_moment_μB_per_formula_unit": 0.77, "formation_energy_with_spin_orbit_eV_per_atom": -0.909, "band_gap_with_spin_orbit_eV": 0.0, "states_at_fermi_level_with_spin_orbit_per_eV_per_atom": 0.44, "dimensions_of_bonding": 3, "is_polar": false, "nearest_neighbours_Å": {"Co–P": 2.25, "Ac–H": 2.56}, "neighbours": {"Ac": "4 H at 2.56 Å, 4 P at 3.19 Å, 4 Co at 3.29 Å and 4 Ac at 3.95 Å [AcH₄P₄ square antiprism; 1 more P at 3.72 Å]", "Co": "4 P at 2.25 Å, 4 Co at 2.79 Å and 4 Ac at 3.29 Å [CoP₄ tetrahedron, angles 103 to 122°]", "P": "4 Co at 2.25 Å and 4 Ac at 3.19 Å", "H": "4 Ac at 2.56 Å"}, "lowest_mixture_of_other_formulas": [{"formula": "AcP", "space_group": "Fm-3m", "share_of_atoms": 0.417, "formation_energy_eV_per_atom": -1.75, "structure_is_by_analogy": true}, {"formula": "AcCoH6", "space_group": "R-3m", "share_of_atoms": 0.333, "formation_energy_eV_per_atom": -0.491, "structure_is_from": "OQMD"}, {"formula": "Co2P", "space_group": "Fm-3m", "share_of_atoms": 0.125, "formation_energy_eV_per_atom": -0.455, "structure_is_by_analogy": true}, {"formula": "Co", "share_of_atoms": 0.125}], "energy_above_that_mixture_meV_per_atom": 41}, "notes_on_the_results": {"notes": ["Through its 4 P and 4 H, Ac shares faces with 4 Ac, edges with 4 Ac and 4 Co, and corners with 4 Ac and 8 Co. Through its 4 P, Co shares edges with 4 Ac and 4 Co, and corners with 8 Ac and 4 Co (Co–P–Co 122°).", "The formation energy is relative to fcc Ac, ferromagnetic fcc Co (lower in r²SCAN than its usual form), black P (measured enthalpies usually start from red P or else from white P, which lies higher) and H₂ molecules.", "The Co₂P in the mixture lies 50 meV per atom below a measured form, which is in space group Pnma (COD 9009202).", "The relaxed crystal is itself among the listed phases, one from Alexandria.", "The magnetic order is undecided, since the lowest states are too close to rank with confidence."]}, "run_times": {"relaxation_and_ground_state": ["The learned potential PET-OMat, first guess at the structure, which DFT may not use (8 atoms): 11 s on 4 vCPUs (AMD EPYC).", "r²SCAN single point, 7 runs: from 12 s (8 atoms, 256 k-points, light settings) to 75 s (8 atoms, 648 k-points, spin-polarised) on 4 vCPUs (Intel Xeon), summing to 5.2 min.", "r²SCAN single point, 12 runs (spin-polarised): from 18 s (16 atoms, 128 k-points, light settings) to 2.7 min (32 atoms, 256 k-points) on 16 vCPUs (Intel Xeon), summing to 12 min.", "r²SCAN relaxation, 4 runs (spin-polarised, 7 steps): from 55 s (8 atoms, 294 k-points) to 7.1 min (32 atoms, 90 k-points) on 16 vCPUs (Intel Xeon), summing to 15 min.", "r²SCAN single point with band energies (8 atoms, 1,024 k-points, bands at 164 k-points, spin-polarised): 71 s on 16 vCPUs (Intel Xeon).", "r²SCAN single point with density of states (8 atoms, 128 k-points, 1,024-point k-mesh for the density of states, spin-polarised): 56 s on 4 vCPUs (Intel Xeon).", "r²SCAN+SOC single point with density of states (8 atoms, 128 k-points, 1,024-point k-mesh for the density of states): 65 s on 16 vCPUs (Intel Xeon).", "Together these used 8.2 vCPU-hours."]}}